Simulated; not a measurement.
{"formula": "BaSO4", "space_group": "I4_1/amd", "property": "refractive index and optical absorption", "method": {"name": "r²SCAN by independent particles, moved to HSE06's gap, without excitons, local fields, phonons or spin–orbit coupling", "program": "dft", "known_error": "In our tests on 54 crystals with direct gaps over 1.2 eV, it missed the refractive index measured below the gap by 3% on average, while Abbe numbers were about a quarter too high, and absorption near the edge was often only half the measured."}, "notes": ["The onsets share the error of HSE06's gap. In our tests on 19 crystals other than halides to which it gave over 6 eV, HSE06 missed the measured gap, mostly an edge of absorption, by 0.65 eV on average, and was usually too narrow.", "The remaining notes are on the crystal's structure and ground state.", "The gap in r²SCAN is typically 20 to 30% too narrow, by our tests."], "values": {"refractive_index_at_long_wavelengths": 1.67, "electronic_permittivity": 2.8, "refractive_index_at_589_nm": 1.69, "refractive_index_at_589_nm_by_polarisation": {"across c": 1.69, "along c": 1.68}, "birefringence_at_long_wavelengths": 0.01, "birefringence_at_589_nm": 0.01, "abbe_number": 75, "onset_of_direct_absorption_at_1_per_μm_eV": 7.92, "onset_above_band_gap_eV": 0.19, "onset_of_direct_absorption_at_10_per_μm_eV": 8.15, "direct_absorption_at_589_nm_per_μm": 0, "efficiency_of_an_ideal_solar_cell_0.5_μm_thick_by_direct_absorption_percent": 0.0}, "measured": ["Measured on BaSO4 (barite, Pnma): refractive index 1.636 (at 589 nm, single value).", "Measured on BaSO4 (rhombic, Pnma): refractive index 1.64 (anisotropic).", "Measured on BaSO4 (barite, Pnma): refractive index 1.64 (at 589.3 nm).", "Measured on BaSO4 (Pnma): refractive index 1.637 (single value).", "Measured on BaSO4 (barite): refractive index 1.636 (single value listed for biaxial crystal).", "Measured on BaSO4 (barite): refractive index 1.637 (at 589 nm, one index of a birefringent crystal).", "Measured on BaSO4 (baryte, Pnma): size of the birefringence 0.012 (single crystal, at 589 nm).", "Measured on BaSO4 (barite, Pnma): size of the birefringence 0.012 (at 589 nm, approximate value)."], "structure": {"origin_choice": 2, "cell": {"a": 5.131, "c": 13.144}, "sites": [["Ba", "4a", 0, 0.75, 0.125], ["S", "4b", 0, 0.25, 0.375], ["O", "16h", 0, 0.0112, 0.3118]], "relaxed_in": "r²SCAN", "starting_structure": "a calculated one from the Open Quantum Materials Database"}, "ground_state": {"method": "r²SCAN", "program": "dft", "energy_above_hull_meV_per_atom": 38, "magnetic_order": "none"}, "notes_on_the_results": {"notes": ["Every transition is moved up by 1.10 eV, which makes the least direct gap 7.74 eV, as in HSE06. That is also its band gap.", "The transition across r²SCAN's least direct gap, at Γ, is forbidden or nearly so: its Kane energy 2|p|²/m is under 0.01 eV. The first transition at that point whose mean Kane energy is 1 eV or more lies 0.91 eV higher.", "Some polarisation reaches 1 per μm at 7.90 eV, and at 8.03 eV all of them do, a spread of 0.13 eV. By axis, it is first reached at 8.03 eV across c and 7.90 eV along c.", "Up to 15 eV, the mean ε₂, smoothed by 0.1 eV, has peaks of 2.1 at 9.1 eV, 4.0 at 11.9 eV and 3.1 at 14.4 eV.", "The remaining notes are on the crystal's structure and ground state.", "The crystal's relaxation began in space group I4_1/a with 12 atoms in the primitive cell, and ended within 0.03 Å of the higher symmetry of space group I4_1/amd.", "The crystal lies 38 meV per atom above another structure of this formula, a measured one (COD 8107510) in space group Pnma."]}, "run_times": {"this_property": ["HSE06 single point with band energies (12 atoms, 32 k-points, bands at 4 k-points): 10 s on 16 vCPUs (Intel Xeon).", "r²SCAN single point with independent-particle optics (12 atoms, 128 k-points, 93 bands, k·p interpolation between the k-points): 50 s on 4 vCPUs (Intel Xeon).", "r²SCAN single point with independent-particle optics (12 atoms, 128 k-points, 1 k-point for the optics, 38 empty bands): 17 s on 4 vCPUs (Intel Xeon).", "Together these used 7.1 vCPU-minutes."]}}